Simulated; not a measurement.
{"fragment": "Mo((CH3)3CN)2(CH3NCH2)(N(CH3)2)", "formula": "MoC12H29N4", "covered_by": "B*, 42 in the cell, or 24.0 a nm²", "face": "Mo(110)", "about": "Part of a network of reactions for the thermal atomic layer deposition of Mo on itself. The slab was cut from the crystal at rev-vdW-DF2's lattice (a = 3.149 Å), and is 6.7 Å thick, with its lowest 50% of atoms held. In rev-vdW-DF2's tests of this slab with Cl, CO and an adatom, a finer k-mesh than the energies' moved an energy of adsorption by up to 0.03 eV (1.5%), a wider cell (where the site was the same) by 0.02 eV (0.8%), and more held layers by 0.02 eV (0.9%), where the percentages are of those energies' mean size. ", "method": "Plane-wave PAW DFT in our DFT code. rev-vdW-DF2 made the structures and vibrations, from starts that learned potentials proposed, and r²SCAN+rVV10, optB88-vdW and RPBE are single points on those structures. optB88-vdW is close kin to rev-vdW-DF2, so their agreement shows little. RPBE has no dispersion, so it binds large fragments too weakly, to the slab and to each other. A star marks what is adsorbed. Energies are electronic, with no zero-point energy unless they say so. PET-MAD ran with D3 dispersion. The slab is Mo100, with its lowest 50 atoms held, in a cell of 1.75 nm² by 27.5 Å, with a dipole correction. Its k-mesh is 2×2 shifted for structures and 3×3 for energies, which are extrapolated from a Gaussian smearing of 0.2 eV. Each energy had a search for lower electronic states. rev-vdW-DF2's also tested for a magnet, and the other methods have spin only where it found one. In a bond or a structure the slab's atoms are marked (s) and the layer's (l), and z is from the slab's highest atom under the layer alone. Atoms count as bonded within 1.22 times the sum of their covalent radii plus 0.1 Å, and hollows of different stacking aren't told apart. Wavenumbers are with the slab held still, so by the reduced mass the stretch of a bond to one of its atoms is too low, by up to about half where that atom is much the lighter. The layer is held still too, so the stretch of a heavy atom's bond to one of its light atoms can be several times too low. The layer serves as the surface. Its atoms stay near their places in the lowest arrangement found in which all touch the slab, and none of the slab's moves by over about 1.8 Å. Each energy is taken against that layer alone. Whatever the equation names is added to the whole layer. Whether such a layer would form, or last at a process's temperature, isn't tested here.", "the_layer_alone_in_rev-vdW-DF2": {"copies_by_their_bonds": {"B to 3 Mo": 34, "B to 4 Mo": 5, "B to 1 Mo": 3}, "contacts_of_bonding_length_between_copies": {"B–B": 69}}, "known_errors": ["Against 9 binding energies of H, O and small molecules on Ru, Rh and Ir, derived from measurements, the mean absolute error was 0.33 eV (29% of the mean size) in rev-vdW-DF2, 0.49 (43%) in r²SCAN+rVV10, 0.33 (29%) in optB88-vdW and 0.29 (25%) in RPBE. In rev-vdW-DF2, all of them were too strong. RPBE's error is mostly that of NH₃ and two alkanes, which it binds too weakly or not at all. In rev-vdW-DF2, 7 differences between them of over 0.2 eV (0.61 on average) were 25% off, and 100% had the right sign. So rev-vdW-DF2 missed our pass mark (0.2 eV and 25%, with differences under 50% off and 85% right in sign). Trends between faces are barely tested. No measured case had a halogen, a precursor or a large ligand, or was on Mo or a compound.", "In all 26 whole reactions that were checked against tabulated enthalpies (of metal halides, carbonyls and RuO₄), all four methods put the way from the gaseous precursor to the film too far uphill, by a mean 1.6 to 1.9 eV a molecule (47% to 57% of the mean size). Their spread doesn't show this error, and how it's shared among the steps is unknown.", "That check is of clean faces. Among spectators only two values were checked, water's binding among O on Ru and CO's barrier to burning among O on Rh (with 0.44 of a layer, against the measured 0.5), and the mean absolute error was 0.18 eV (20% of the mean size) in rev-vdW-DF2, 0.33 (37%) in r²SCAN+rVV10, 0.18 (21%) in optB88-vdW and 0.27 (30%) in RPBE. These are too few for a pass.", "A lower arrangement may exist. A fragment that is no step's reactant has seldom had such a start.", "Of 161 random states and tops on covered faces, a search twice as long from another seed found one lower by over 0.1 eV for 29 (18%), by 1.12 eV at most, and only a higher one for 25. It found one for 1 of the 2 that had none.", "In 14 random cases with no spin in the narrower cells, VASP's r²SCAN+rVV10 gave the saddles' heights over their two ends within 0.008 eV of this program's on average (1.0% of their mean size), and 0.04 eV at worst."], "search": "The learned potential PET-MAD relaxed 112 starts, and then 96 changes to the lowest. Another learned potential relaxed the lowest again, with more starts. DFT relaxed 4 of the proposed structures. The given state is from one that was taken from the path of a step.", "reaction": "Mo(solid) + 12 CH4(g) + 4 NH3(g) → Mo((CH3)3CN)2(CH3NCH2)(N(CH3)2)* + 15.5 H2(g)", "its_energy_eV": {"covered": {"rev-vdW-DF2": 5.87, "r²SCAN+rVV10": 7.32, "optB88-vdW": 5.48, "RPBE": 11.91, "range": "6.43 eV, 84% of their mean size (1.84 eV without RPBE)", "signs": "agree"}, "clean": {"rev-vdW-DF2": 5.64, "r²SCAN+rVV10": 6.57, "optB88-vdW": 5.25, "RPBE": 12.01}}, "rise_from_the_clean_face_eV": {"rev-vdW-DF2": 0.23, "r²SCAN+rVV10": 0.75, "optB88-vdW": 0.23, "RPBE": -0.1, "range": "0.85 eV, 260% of their mean size (0.52 eV without RPBE)", "signs": "differ, but only by RPBE's"}, "in_rev-vdW-DF2": {"bonded": "Mo to 7 B; C to 1 B; N to 1 B (×3)", "bonded_on_the_clean_face": "Mo to 4 Mo; C to 3 Mo; H to 1 Mo; N to 1 Mo (×3)", "bonds_to_the_slab_Å": {"Mo1–B(l)": [2.34, 2.4, 2.44, 2.47, 2.5, 2.62, 2.77], "C2–B(l)": [1.65], "N5–B(l)": [1.48], "N37–B(l)": [1.49], "N42–B(l)": [1.58]}, "own_bonds_Å": {"C2–N5": 1.47, "N5–C6": 1.46, "C10–C14": 1.54, "C14–C15": 1.54, "C14–C19": 1.54, "Mo1–N23": 1.75, "C14–N23": 1.45, "C24–C28": 1.55, "C28–C29": 1.53, "C28–C33": 1.55, "Mo1–N37": 2.09, "C28–N37": 1.48, "Mo1–N42": 2.18, "C38–N42": 1.48, "N42–C43": 1.47}, "bader_charge_e": -1.33, "bader_charges_e": {"Mo1": 1.78, "C2": -0.17, "N5": -1.35, "C6": 0.33, "C10": 0.03, "C14": 0.39, "C15": 0.03, "C19": 0.03, "N23": -0.98, "C24": 0.02, "C28": 0.35, "C29": 0.03, "C33": 0.02, "N37": -1.4, "C38": 0.3, "N42": -1.27, "C43": 0.3}, "work_function_eV": {"the_layer_alone": 5.47, "with_it": 4.08}, "wavenumbers_cm-1": "29 57 63 71 78 92 113 125 138 156 176 194 199 207 214 219 226 232 245 252 259 261 265 272 279 292 305 317 320 331 342 352 360 362 370 377 395 410 496 503 505 511 529 543 563 576 645 690 774 787 798 884 894 899 905 913 926 930 942 953 1005 1006 1006 1008 1015 1055 1069 1097 1125 1130 1136 1153 1159 1170 1182 1190 1195 1197 1212 1219 1261 1336 1337 1339 1343 1369 1371 1381 1392 1407 1409 1413 1414 1416 1421 1423 1425 1428 1431 1433 1436 1437 1441 1442 1447 1453 1456 1461 1467 2889 2895 2919 2929 2932 2943 2945 2947 2949 2950 2957 2973 2988 3001 3005 3010 3013 3015 3016 3017 3023 3031 3038 3043 3046 3049 3050 3082 3100", "structure_Å": "Mo1 0.00 0.00 3.19; C2 -3.61 1.00 2.71; H3 -4.13 1.43 3.59; H4 -3.67 -0.10 2.80; N5 -2.21 1.44 2.71; C6 -2.01 2.57 3.60; H7 -2.79 3.34 3.45; H8 -2.06 2.24 4.65; H9 -1.04 3.04 3.42; C10 -0.85 -1.92 6.62; H11 -1.49 -2.40 7.37; H12 -0.36 -1.05 7.08; H13 -0.08 -2.64 6.31; C14 -1.72 -1.49 5.42; C15 -2.33 -2.72 4.73; H16 -2.94 -3.29 5.45; H17 -2.96 -2.42 3.89; H18 -1.54 -3.39 4.34; C19 -2.84 -0.56 5.91; H20 -3.45 -1.08 6.66; H21 -3.49 -0.25 5.08; H22 -2.42 0.34 6.39; N23 -0.90 -0.78 4.46; C24 0.82 3.83 5.06; H25 1.21 4.38 5.93; H26 -0.28 3.84 5.13; H27 1.12 4.38 4.16; C28 1.39 2.39 5.07; C29 0.83 1.63 6.26; H30 -0.27 1.54 6.19; H31 1.07 2.15 7.20; H32 1.24 0.61 6.31; C33 2.93 2.53 5.20; H34 3.16 3.14 6.09; H35 3.36 3.03 4.32; H36 3.42 1.56 5.32; N37 1.06 1.70 3.80; C38 1.53 -2.65 3.79; H39 0.63 -3.06 3.31; H40 1.41 -2.68 4.88; H41 2.39 -3.28 3.50; N42 1.77 -1.26 3.37; C43 2.94 -0.74 4.10; H44 3.24 0.23 3.70; H45 2.69 -0.66 5.17; H46 3.78 -1.44 3.98; B(l) 1.67 -1.03 1.81; B(l) 0.06 -1.64 1.34; B(l) 0.25 1.64 1.33; B(l) 1.51 2.21 2.48; B(l) -1.37 1.00 1.57; B(l) 1.71 0.80 1.37; B(l) -1.42 -0.83 1.38; B(l) -4.37 1.43 1.32"}, "doubts": ["Some of these results are doubtful; see the notes after them."], "notes_on_the_results": {"doubts": ["Mo((CH3)3CN)2(CH3NCH2)(N(CH3)2)* is 1.04 eV higher in rev-vdW-DF2 in the lowest pose found with no bond past the usual limit."]}, "run_times": ["a search for a fragment's layers with the learned potential PET-MAD (142 atoms): 2,885 s on 16 vCPUs (AMD EPYC).", "anneals by molecular dynamics, and relaxations with a learned potential, and not DFT (142 atoms): 61 s on one shared H100.", "relaxations with a learned potential, and not DFT, 2 runs (142 to 188 atoms): 2 to 45 s each on one shared H100.", "rev-vdW-DF2 relaxation of a slab in our DFT code, 8 runs (142 to 188 atoms): 243 to 2,420 s each on 16 vCPUs (AMD EPYC, AMD EPYC 9755, Intel Xeon).", "rev-vdW-DF2 single point on a slab in our DFT code, with a search for lower electronic states, 2 runs (142 atoms): 99 to 507 s each on 16 vCPUs (AMD EPYC).", "a search for a fragment's poses with the learned potential PET-MAD (188 atoms): 5,607 s on 16 vCPUs (Intel Xeon).", "a run of our DFT code that needed more memory, 2 runs (142 to 188 atoms): 368 to 686 s each on 16 vCPUs (AMD EPYC, AMD EPYC 9755).", "rev-vdW-DF2 single point on a slab in our DFT code, with a search for lower electronic states, 2 runs (142 to 188 atoms): 698 to 954 s each on 32 vCPUs (Intel Xeon, Intel Xeon Platinum 8375C).", "r²SCAN+rVV10 single point on a slab in our DFT code, with a search for lower electronic states, 2 runs (142 to 188 atoms): 422 to 898 s each on 16 vCPUs (AMD EPYC, AMD EPYC 9755).", "optB88-vdW single point on a slab in our DFT code, with a search for lower electronic states, 2 runs (142 to 188 atoms): 166 to 330 s each on 16 vCPUs (AMD EPYC, AMD EPYC 9755).", "RPBE single point on a slab in our DFT code, with a search for lower electronic states, 2 runs (142 to 188 atoms): 144 to 312 s each on 16 vCPUs (AMD EPYC, AMD EPYC 9755).", "rev-vdW-DF2 force constants of an adsorbate by finite differences in our DFT code, 8 runs (188 atoms): 2,208 to 4,611 s each on 16 vCPUs (AMD EPYC 9755, Intel Xeon 6975P-C, Intel Xeon Platinum 8488C)."]}